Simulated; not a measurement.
{"formula": "GdScO3", "space_group": "R-3c", "property": "Bader charges", "method": {"name": "r²SCAN, with Bader's analysis of the density", "program": "our DFT code", "known_error": "In our tests on over 100 crystals, our DFT code's and VASP's mean charges of an element differed by 0.01 e in the median, and by about 0.3 e at most, in perchlorates, where our DFT code's match a calculation with all the electrons."}, "notes": ["A Bader charge is not an oxidation state: in a salt it's usually smaller, and in an alloy it also counts how the atoms share the space.", "Our own script averages the atoms' charges, and gives any maximum of the density on a bond between two like atoms of a non-metal or metalloid to those atoms.", "The remaining notes are on the crystal's structure and ground state.", "The gap in r²SCAN is typically 20 to 30% too narrow, by our tests.", "r²SCAN can choose the wrong magnetic order, or give one to a crystal that really has none."], "values": {"mean_charges_e": {"Gd": 2.13, "Sc": 2.08, "O": -1.4}, "mean_basin_volumes_Å3": {"Gd": 15.2, "Sc": 7.9, "O": 13.3}}, "structure": {"cell": {"a": 5.67, "c": 13.604}, "sites": [["Gd", "6a", 0, 0, 0.25], ["Sc", "6b", 0, 0, 0], ["O", "18e", 0.3932, 0, 0.25]], "relaxed_in": "r²SCAN", "starting_structure": "a calculated one from the Open Quantum Materials Database"}, "ground_state": {"method": "r²SCAN", "program": "our DFT code", "energy_above_hull_meV_per_atom": 76, "magnetic_order": "antiferromagnetic"}, "notes_on_the_results": {"notes": ["The remaining notes are on the crystal's structure and ground state.", "The crystal lies 76 meV per atom above another structure of this formula, a measured one (COD 1539552) in space group Pnma."]}, "run_times": {"this_property": ["Our DFT code, r²SCAN single point with Bader charges (10 atoms, 7×7×7 k-mesh, spin-polarised): 51 s on 4 vCPUs (AMD EPYC)."]}}